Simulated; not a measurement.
{"formula": "Rb2NaInBi2", "space_group": "Ibam", "property": "orbital make-up of the electronic states", "method": {"name": "r²SCAN+rVV10, with Löwdin's projections of the states", "program": "our DFT code", "known_error": "In our tests on 61 crystals, our DFT code and VASP agreed within 0.05 eV on a centre and 1 point on a share nine times in ten, but another choice of orbitals often changes a share by 10 to 60% of itself, and typically moves a centre by 0.1 eV, or by 0.3 for an early metal's d and 0.7 for a metal's p."}, "notes": ["Our DFT code projects the states on free atoms' orbitals, made orthogonal by Löwdin's method, and our own script averages over energy, so counts and shares are approximate.", "A shell's centre is the mean energy of the middle 80% of its filled states, over all its element's atoms, and its marks are the means around their 10% and 90% points. Its count includes its share of the bonds, so a formally empty shell has one too.", "Energies are from the valence-band top, and states are counted down to −17 eV. A shell may have gaps between its marks, so its centre is a mean and needn't be a level. Weight in a distant band can pull a mark far out, and the centre too.", "The shares of the highest filled and the lowest empty state are means over any states that are degenerate with them. Those within 0.3 eV can differ, since a flatter band nearby can outweigh that state.", "The rest of the states lies in shells that aren't named, such as most elements' outer s, or in no orbital, as between the atoms. At the lowest empty state it is so large that the named shells are a poor description. Most metals' empty p shells aren't projected on, so their neighbours' counts and shares take in part of that weight.", "These states are calculated without spin–orbit coupling, which would split Bi 6p, In 5p and Rb 4p, and could mix or swap the make-up of the band edges.", "The remaining notes are on the crystal's structure and ground state.", "The ground state's two gaps alone don't show whether spin–orbit coupling has inverted the bands.", "Without spin–orbit coupling, the gap in r²SCAN+rVV10 of a compound of Pb, Bi or Po can be far wider than the real one, as it is in PbTe and Bi₂Te₃.", "With spin–orbit coupling a gap in r²SCAN+rVV10 is usually too narrow, unless the bands are inverted, so it needn't be nearer the real one than the gap without."], "structure": {"cell": {"a": 7.336, "b": 16.797, "c": 7.371}, "sites": [["Rb", "8j", 0.2386, 0.1693, 0], ["Na", "4a", 0, 0, 0.25], ["In", "4b", 0.5, 0, 0.25], ["Bi", "8j", 0.2224, 0.3978, 0]], "relaxed_in": "r²SCAN+rVV10", "starting_structure": "a calculated one, made by putting other elements into a structure from the Materials Project or the Crystallography Open Database and relaxing it with the learned potential PET-OMat"}, "values": {"filled_shells": {"Rb 4p": {"electrons_per_atom": 6.0, "centre_eV": -12.2, "lower_mark_eV": -12.3, "upper_mark_eV": -12.1}, "In 5s": {"electrons_per_atom": 1.2, "centre_eV": -5.16, "lower_mark_eV": -9.0, "upper_mark_eV": -4.6}, "In 5p": {"electrons_per_atom": 1.9, "centre_eV": null, "lower_mark_eV": null, "upper_mark_eV": -1.1}, "Bi 6s": {"electrons_per_atom": 1.7, "centre_eV": -10.1, "lower_mark_eV": -10.7, "upper_mark_eV": -7.9}, "Bi 6p": {"electrons_per_atom": 4.1, "centre_eV": -1.28, "lower_mark_eV": -3.7, "upper_mark_eV": -0.3}}, "shares_within_0.3_eV_of_the_valence_band_top_percent": {"Bi 6p": 94, "In 5p": 1, "the rest": 4}, "shares_within_0.3_eV_of_the_conduction_band_bottom_percent": {"Bi 6p": 32, "In 5s": 18, "Bi 6s": 10, "In 5p": 1, "the rest": 39}, "shares_of_the_highest_filled_state_percent": {"Bi 6p": 96, "the rest": 3}, "shares_of_the_lowest_empty_state_percent": {"Bi 6s": 23, "Bi 6p": 14, "In 5s": 5, "the rest": 58}}, "ground_state": {"method": "r²SCAN+rVV10", "program": "our DFT code", "energy_above_hull_meV_per_atom": 0, "magnetic_order": "none"}, "notes_on_the_results": {"notes": ["Part of In 5p lies far down, among the s bands, which pull its lower mark down to −10.2 eV, and can pull its centre too, which comes out at −3.31 eV, so neither is given as a value.", "The highest energy at which Rb 4p holds most of the states is −12.06 eV, and the next band begins 1.25 eV above that."]}, "run_times": {"this_property": ["Our DFT code, r²SCAN+rVV10 single point with density of states (12 atoms, 5×5×5 k-mesh, 9×9×9 k-mesh for the density of states): 65 s on 16 vCPUs (Intel Xeon)."]}}